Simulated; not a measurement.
{"formula": "PbHgS2", "space_group": "R-3m", "property": "refractive index and optical absorption", "method": {"name": "r²SCAN+rVV10 by independent particles, moved to HSE06's gap, without excitons, local fields, phonons or spin–orbit coupling", "program": "dft", "known_error": "In our tests on 54 crystals with direct gaps over 1.2 eV, it missed the refractive index measured below the gap by 3% on average, while Abbe numbers were about a quarter too high, and absorption near the edge was often only half the measured."}, "notes": ["The onsets share the error of HSE06's gap. In our tests on 150 semiconductors to which it gave 1 to 4 eV, HSE06 missed the measured gap by 0.3 eV on average, and was up to about 1 eV too narrow in ionic ones.", "Coordinates of k are in the reciprocal axes of the conventional cell.", "The remaining notes are on the crystal's structure and ground state.", "With spin–orbit coupling a gap in r²SCAN+rVV10 is usually too narrow, so it needn't be nearer the real one than the gap without."], "caution": "Some of these results are doubtful; see the notes after them.", "values": {"refractive_index_at_long_wavelengths": 2.55, "electronic_permittivity": 6.52, "refractive_index_at_589_nm": 2.83, "refractive_index_at_589_nm_by_polarisation": {"across c": 2.61, "along c": 3.23}, "birefringence_at_long_wavelengths": 0.497, "birefringence_at_589_nm": 0.629, "abbe_number": null, "onset_of_direct_absorption_at_1_per_μm_eV": 2.72, "onset_above_band_gap_eV": 0.61, "onset_of_direct_absorption_at_10_per_μm_eV": 2.83, "direct_absorption_at_589_nm_per_μm": 0, "efficiency_of_an_ideal_solar_cell_0.5_μm_thick_by_direct_absorption_percent": 6.1}, "structure": {"cell": {"a": 4.42, "c": 22.688}, "sites": [["Pb", "3a", 0, 0, 0], ["Hg", "3b", 0, 0, 0.5], ["S", "6c", 0, 0, 0.3986]], "relaxed_in": "r²SCAN+rVV10", "starting_structure": "a calculated one from the Alexandria database"}, "ground_state": {"method": "r²SCAN+rVV10", "program": "dft", "energy_above_hull_meV_per_atom": 135, "magnetic_order": "none"}, "notes_on_the_results": {"notes": ["Every transition is moved up by 0.52 eV, which makes the least direct gap 2.72 eV, as in HSE06. The band gap in HSE06 is 2.11 eV, and without phonons nothing is absorbed between the two.", "The transition across r²SCAN+rVV10's least direct gap, at a point near k = (0.24, 0.26, 1.48), is allowed: its Kane energy 2|p|²/m is 1.80 eV, as a mean over polarisations (0.85 across c and 3.7 along c).", "Up to 10 eV, the mean ε₂, smoothed by 0.1 eV, has peaks of 5.6 at 3.1 eV, 13 at 4.7 eV and 4.4 at 7.9 eV.", "The mean index rises by 0.3444 from 656 to 486 nm, for an Abbe number of 5.3, which doesn't count, since the crystal absorbs at or near those wavelengths.", "Sunlight (AM1.5G) offers 12.3 mA/cm² above the band gap of 2.11 eV, of which a film 500 nm thick on a mirror, with no reflection at its front, absorbs 3.8 by direct transitions. With only the radiative loss of a perfect absorber with that gap, a film's efficiency would be 6.1%. With so indirect a gap a real film also absorbs with a phonon's help, as silicon does, and could be far more efficient.", "Spin–orbit coupling, which is left out, narrows the least direct gap by 0.11 eV, and may move the onsets by as much.", "The remaining notes are on the crystal's structure and ground state.", "Spin–orbit coupling narrows the gap in r²SCAN+rVV10 little, if at all. In our tests on such compounds of Pb, Bi or Po, that gap was typically 20 to 30% narrower than HSE06's, which may itself be too wide."]}, "run_times": {"this_property": ["HSE06 single point with band energies (4 atoms, 75 k-points, bands at 5 k-points): 11 s on 16 vCPUs (Intel Xeon).", "r²SCAN+rVV10 single point with independent-particle optics (4 atoms, 196 k-points, 46 bands, k·p interpolation between the k-points): 18 s on 4 vCPUs (Intel Xeon).", "r²SCAN+rVV10 single point with independent-particle optics (4 atoms, 196 k-points, 1 k-point for the optics, 9 empty bands): 14 s on 4 vCPUs (Intel Xeon).", "Together these used 5.1 vCPU-minutes."]}}